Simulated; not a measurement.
{"formula": "Ga4AsP3", "space_group": "P-43m", "property": "surface energy and band edges", "of": {"face": "(2 1 1)", "terminations": ["Ga2P2, with Ga2AsP at 1.14 Å beneath it as cut", "Ga2AsP, with Ga2P2 at 1.14 Å beneath it as cut"]}, "method": {"name": "r²SCAN on a slab", "program": "dft"}, "notes": ["The cut breaks 9.4 Ga–P (2.37 Å) and 1.3 Ga–As (2.42 Å) bonds per nm², for the two new faces together.", "The slab's two sides differ, so its energy and stress are their means, and any pair of numbers is in the order of the terminations.", "The slab is bare and stoichiometric. A learned potential (PET-OMat) chose its cut.", "The remaining notes are on the crystal's structure and ground state.", "The gap in r²SCAN is typically 20 to 30% too narrow, by our tests."], "caution": "Some of these results are doubtful; see the notes after them.", "values": {"mean_surface_energy_J_per_m2": null, "ionisation_energy_eV": null, "electron_affinity_eV": null}, "structure": {"cell": {"a": 5.505}, "sites": [["Ga", "4e", 0.2542, 0.2542, 0.2542], ["As", "1a", 0, 0, 0], ["P", "3c", 0, 0.5, 0.5]], "relaxed_in": "r²SCAN", "starting_structure": "an ordered model of a disordered alloy, made by putting other elements into a structure from the Materials Project or the Crystallography Open Database and relaxing it with the learned potential PET-OMat", "slab": {"atoms": 64, "thickness_A": 18.0, "surface_cell": {"a": 7.78, "b": 9.53, "gamma": 90.0}}}, "ground_state": {"method": "r²SCAN", "program": "dft", "energy_above_hull_meV_per_atom": 6, "magnetic_order": "none"}, "notes_on_the_results": {"notes": ["As cut, the slab has an electric field inside, from a polar cut or from charge that passes between its sides, and it wasn't relaxed. Another termination of this face needn't have one. Such a field tilts a slab's levels, and makes its energy depend on its thickness. So its figures are unreliable, and none is given as a value."], "on_the_method": {"known_error": "None applies, since it gives no value."}}, "run_times": {"this_property": ["The learned potential PET-OMat, first guess at the structure, which DFT may not use (8 atoms): 9 s on 4 vCPUs (AMD EPYC).", "The learned potential PET-OMat, screening and relaxations of candidate slabs, 4 runs (at most 128 atoms): from 33 s (1 face) to 2.6 min (9 faces) on 16 vCPUs, summing to 5.2 min.", "r²SCAN single point, 15 runs (cell with vacuum): from 13 s (32 atoms, 16 k-points) to 4.2 min (64 atoms, 42 k-points) on 16 vCPUs (AMD EPYC), summing to 14 min.", "r²SCAN single point, 13 runs: from 10 s (8 atoms, 80 k-points) to 2.3 min (8 atoms, 1,218 k-points) on 4 vCPUs (AMD EPYC), summing to 7.1 min.", "r²SCAN relaxation in a fixed cell, 6 runs (cell with vacuum): from 13 s (24 atoms, 9 k-points, 4 steps) to 56 s (64 atoms, 6 k-points, 6 steps) on 16 vCPUs (AMD EPYC), summing to 3.0 min.", "r²SCAN single point with band energies, 3 runs (cell with vacuum): from 32 s (32 atoms, 16 k-points, bands at 24 k-points) to 1.8 min (64 atoms, 8 k-points, bands at 18 k-points) on 16 vCPUs (AMD EPYC), summing to 3.1 min.", "r²SCAN single point with band energies (8 atoms, 54 k-points, bands at 1 k-point): 7 s on 4 vCPUs (AMD EPYC).", "HSE06 single point with band energies (8 atoms, 54 k-points, bands at 1 k-point): 17 s on 16 vCPUs (AMD EPYC).", "HSE06 single point, 3 runs (cell with vacuum): from 3.5 min (24 atoms, 6 k-points) to 19 min (48 atoms, 6 k-points) on 16 vCPUs (AMD EPYC), summing to 26 min.", "Together these used 14 vCPU-hours.", "These runs were for 7 cuts of its faces together."]}}